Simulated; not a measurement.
{"formula": "Ca2Rh2GeSi", "space_group": "P4mm", "property": "plasma frequency and Fermi velocity", "method": {"name": "r²SCAN", "program": "The DFT code and BoltzTraP2 26.3.1", "known_error": "In our tests on 28 metals, its plasma frequencies missed the measured ones by 13% in the median and were mostly too high, most of all in the magnets Fe and FeSn, at 1.7 and 2.6 times the measured."}, "notes": ["BoltzTraP2 interpolated the bands from 168 irreducible k-points. The sums over the Fermi surface are at 300 K, without spin–orbit coupling. The plasma frequency is Drude's, unscreened. All electrons are taken to have one mean free path λ, which isn't calculated. Correlations that make electrons heavier are left out."], "structure": {"cell": {"a": 4.146, "c": 6.937}, "sites": [["Ca", "1a", 0, 0, 0], ["Ca", "1b", 0.5, 0.5, 0.3456], ["Rh", "2c", 0.5, 0, 0.6788], ["Ge", "1a", 0, 0, 0.4734], ["Si", "1b", 0.5, 0.5, 0.8546]], "relaxed_in": "r²SCAN", "starting_structure": "a calculated one from the Open Quantum Materials Database"}, "values": {"plasma_frequency_eV": 3.79, "rms_fermi_velocity_1e5_m_per_s": 4.89, "resistivity_times_mean_free_path_1e-16_ohm_m2": 17.3, "lowest_plasma_frequency_eV": 3.67, "highest_plasma_frequency_eV": 3.86, "resistivity_times_mean_free_path_along_best_axis_1e-16_ohm_m2": 16.3, "resistivity_times_mean_free_path_along_worst_axis_1e-16_ohm_m2": 19.6}, "ground_state": {"method": "r²SCAN", "program": "dft", "energy_above_hull_meV_per_atom": 48, "magnetic_order": "none"}, "notes_on_the_results": {"notes": ["The plasma frequency is 3.86 eV in the ab plane and 3.67 along c, with a root mean square of 3.79. On their own k-mesh, these sums have 0.46 states per eV and atom at the Fermi level.", "The resistivity times λ is 16.3 × 10⁻¹⁶ Ω m² in the ab plane and 19.6 along c, with a harmonic mean of 17.3."]}, "run_times": {"this_property": ["r²SCAN single point with band energies, 2 runs (6 atoms, 384 k-points): 19 s (bands at 168 k-points) and 20 s (bands at 75 k-points) on 4 vCPUs (AMD EPYC).", "r²SCAN single point with band energies (6 atoms, 384 k-points, bands at 320 k-points): 9 s on 16 vCPUs (AMD EPYC).", "BoltzTraP2, band interpolation and Boltzmann transport, 2 runs (6 atoms, 4 bands): 3 s (75 irreducible k-points) and 4 s (168 irreducible k-points) on 4 vCPUs (AMD EPYC).", "Together these used 5.5 vCPU-minutes."]}}